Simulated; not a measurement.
{"formula": "RbAgHfTe3", "space_group": "P2_1/m", "property": "band gap under pressure", "method": {"name": "r²SCAN+rVV10, from cells of slightly less and more volume with the shape and atoms relaxed, at 0 K", "program": "dft", "known_error": "In our tests of r²SCAN on nine mostly stiff crystals without moments, the gap's dE/d ln V was on average 1.0 eV from the measured one and its dE/dP 7 meV per GPa, though a soft crystal's error per GPa can be many times that."}, "notes": ["The slopes leave out spin–orbit coupling, which can change them.", "The remaining notes are on the crystal's structure and ground state.", "r²SCAN+rVV10 puts Cu's and Ag's filled d levels too high, so such a compound's gap is typically 0.6 to 1.1 eV too narrow, and can close.", "With spin–orbit coupling a gap in r²SCAN+rVV10 is usually too narrow, so it needn't be nearer the real one than the gap without."], "structure": {"cell": {"a": 8.935, "b": 4.213, "c": 10.881, "beta": 111.42}, "sites": [["Rb", "2e", 0.2425, 0.25, 0.2095], ["Ag", "2e", 0.4283, 0.25, 0.9002], ["Hf", "2e", 0.8052, 0.25, 0.3348], ["Te", "2e", 0.4047, 0.25, 0.6381], ["Te", "2e", 0.7666, 0.25, 0.0657], ["Te", "2e", 0.9522, 0.25, 0.6263]], "relaxed_in": "r²SCAN+rVV10", "starting_structure": "a measured one from the Crystallography Open Database"}, "values": {"gap_slope_with_pressure_meV_per_GPa": -84.8, "gap_slope_with_log_volume_eV": 2.16, "least_direct_gap_slope_with_log_volume_eV": 1.92, "hydrostatic_bulk_modulus_GPa": 25.4}, "ground_state": {"method": "r²SCAN+rVV10", "program": "dft", "energy_above_hull_meV_per_atom": 0, "band_gap_eV": 0.41, "band_gap_with_spin_orbit_eV": 0.28, "magnetic_order": "none"}, "notes_on_the_results": {"notes": ["With 2% less and more volume (steps of 0.02 in ln V), and the shape and atoms relaxed, the pressure changes by +0.54 and −0.48 GPa, which is a bulk modulus of 25.4 GPa. Each 1% of volume changes a by 0.70%, b by 0.21% and c by 0.21%, and the angles too.", "The r²SCAN+rVV10 gap changes by −45 meV when squeezed and by +42 meV when stretched, so dE/d ln V is 2.16 eV and dE/dP is −84.8 meV per GPa.", "The least direct gap changes by −39 meV when squeezed and by +37 meV when stretched, so its dE/d ln V is 1.92 eV and its dE/dP is −75.5 meV per GPa."]}, "run_times": {"this_property": ["r²SCAN+rVV10 relaxation in a fixed cell, 9 runs (12 atoms, 120 k-points): from 13 s (1 step) to 44 s (6 steps) on 16 vCPUs (AMD EPYC), summing to 4.0 min.", "r²SCAN+rVV10 single point with band energies, 3 runs (12 atoms, 60 k-points, bands at 35 k-points): 10 to 15 s each on 16 vCPUs (AMD EPYC), summing to 37 s.", "Together these used 73 vCPU-minutes."]}}